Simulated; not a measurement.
{"formula": "Tl2(SH)Cl", "space_group": "P2_1/m", "property": "band gap", "method": {"name": "HSE06, without phonons or spin–orbit coupling, but for the values that name the coupling", "program": "dft", "known_error": "In our tests on ten halides of Tl or Pb, HSE06 without spin–orbit coupling missed the measured gap by 0.3 eV on average, either way."}, "notes": ["HSE06's band edges were sought on its k-mesh, at points where the ground state's bands lie at or near their edges, and where its own levels pointed to a narrower gap. So a place that symmetry doesn't fix is usually taken from those bands, and is only rough.", "The change that spin–orbit coupling makes to the gap is from HSE06 made self-consistent with it.", "In our tests on five halides of Tl or Pb, HSE06's gap with the coupling was 0.4 to 1.0 eV narrower than the measured one.", "Coordinates of k are in the reciprocal axes of the conventional cell."], "caution": "The crystal's structure or ground state is in some doubt; see the notes after the results.", "structure": {"cell": {"a": 6.624, "b": 4.629, "c": 8.674, "beta": 111.68}, "sites": [["Tl", "2e", 0.1593, 0.25, -0.0452], ["Tl", "2e", 0.6764, 0.25, 0.4131], ["H", "2e", 0.6556, 0.25, 0.7365], ["S", "2e", 0.5517, 0.25, 0.8441], ["Cl", "2e", 0.0603, 0.25, 0.3222]], "relaxed_in": "r²SCAN+rVV10", "starting_structure": "a calculated one from the Alexandria database"}, "values": {"band_gap_eV": 2.43, "gap_type": "direct", "valence_top_at": "near k = (0.49, 0.41, −0.5)", "conduction_bottom_at": "near k = (0.49, 0.41, −0.5)", "least_direct_gap_eV": 2.43, "band_gap_with_spin_orbit_eV": 2.24, "least_direct_gap_with_spin_orbit_eV": 2.24}, "ground_state": {"method": "r²SCAN+rVV10", "program": "dft", "energy_above_hull_meV_per_atom": 22, "band_gap_eV": 2.07, "band_gap_with_spin_orbit_eV": 1.84, "magnetic_order": "none"}, "notes_on_the_results": {"notes": ["The remaining notes are on the crystal's structure and ground state.", "The crystal's relaxation moved far from the starting structure."]}, "run_times": {"this_property": ["HSE06 single point with band energies, 2 runs (10 atoms): 11 s (50 k-points, bands at 10 k-points) and 14 s (18 k-points, bands at 4 k-points) on 16 vCPUs.", "HSE06+SOC single point with band energies (10 atoms, 18 k-points, bands at 4 k-points): 73 s on 16 vCPUs (Intel Xeon).", "Together these used 26 vCPU-minutes."]}}